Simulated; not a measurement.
{"formula": "Ta3SBr6Cl", "space_group": "P3m1", "property": "orbital make-up of the electronic states", "method": {"name": "r²SCAN+rVV10, with Löwdin's projections of the states", "program": "our DFT code", "known_error": "In our tests on 61 crystals, our DFT code and VASP agreed within 0.05 eV on a centre and 1 point on a share nine times in ten, but another choice of orbitals often changes a share by 10 to 60% of itself, and typically moves a centre by 0.1 eV, or by 0.3 for an early metal's d and 0.7 for a metal's p."}, "notes": ["Our DFT code projects the states on free atoms' orbitals, made orthogonal by Löwdin's method, and our own script averages over energy, so counts and shares are approximate.", "A shell's centre is the mean energy of the middle 80% of its filled states, over all its element's atoms, and its marks are the means around their 10% and 90% points. Its count includes its share of the bonds, so a formally empty shell has one too.", "Energies are from the valence-band top, and states are counted down to −17 eV. A shell may have gaps between its marks, so its centre is a mean and needn't be a level. Weight in a distant band can pull a mark far out, and the centre too.", "The shares of the highest filled and the lowest empty state are means over any states that are degenerate with them. Those within 0.3 eV can differ, since a flatter band nearby can outweigh that state.", "The rest of the states lies in shells that aren't named, such as most elements' outer s, or in no orbital, as between the atoms. Most metals' empty p shells aren't projected on, so their neighbours' counts and shares take in part of that weight.", "These states are calculated without spin–orbit coupling, which would split Br 4p and Ta 5d."], "caution": "The crystal's structure or ground state is in some doubt; see the notes after the results.", "structure": {"cell": {"a": 7.02, "c": 6.347}, "sites": [["Ta", "3d", 0.1352, 0.8648, 0], ["S", "1a", 0, 0, 0.273], ["Br", "3d", 0.5021, 0.4979, 0.2278], ["Br", "3d", 0.8299, 0.1701, 0.7319], ["Cl", "1b", "1/3", "2/3", 0.8056]], "relaxed_in": "r²SCAN+rVV10", "starting_structure": "a calculated one, made by putting other elements into a structure from the Materials Project or the Crystallography Open Database and relaxing it with the learned potential PET-OMat"}, "values": {"filled_shells": {"Ta 5d": {"electrons_per_atom": 3.8, "centre_eV": -2.77, "lower_mark_eV": null, "upper_mark_eV": -0.1}, "S 3p": {"electrons_per_atom": 4.3, "centre_eV": -3.5, "lower_mark_eV": -5.5, "upper_mark_eV": -1.6}, "Br 4p": {"electrons_per_atom": 5.2, "centre_eV": -3.92, "lower_mark_eV": -5.8, "upper_mark_eV": -2.2}, "Cl 3p": {"electrons_per_atom": 5.4, "centre_eV": -4.51, "lower_mark_eV": -6.1, "upper_mark_eV": -2.8}}, "shares_within_0.3_eV_of_the_valence_band_top_percent": {"Ta 5d": 82, "Br 4p": 9, "S 3p": 4, "Cl 3p": 1, "the rest": 3}, "shares_within_0.3_eV_of_the_conduction_band_bottom_percent": {"Ta 5d": 70, "Br 4p": 24, "S 3p": 2, "the rest": 4}, "shares_of_the_highest_filled_state_percent": {"Ta 5d": 80, "Br 4p": 11, "S 3p": 4, "Cl 3p": 2, "the rest": 4}, "shares_of_the_lowest_empty_state_percent": {"Ta 5d": 72, "Br 4p": 23, "S 3p": 1, "the rest": 5}}, "ground_state": {"method": "r²SCAN+rVV10", "program": "our DFT code", "energy_above_hull_meV_per_atom": 9, "magnetic_order": "none"}, "notes_on_the_results": {"notes": ["Part of Ta 5d lies far down, among the s bands, which pull its lower mark down to −8.8 eV, so that isn't given as a value.", "The remaining notes are on the crystal's structure and ground state.", "At its size, the gap in r²SCAN+rVV10 is typically 20 to 40% too narrow, by our tests, and can be under half the real one."]}, "run_times": {"this_property": ["Our DFT code, r²SCAN+rVV10 single point with density of states (11 atoms, 4×4×4 k-mesh, 9×9×9 k-mesh for the density of states): 23 s on 16 vCPUs (Intel Xeon)."]}}